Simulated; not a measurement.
{"formula": "NbCrIr2", "space_group": "P4/mmm", "property": "relaxed structure and formation energy", "method": {"name": "r²SCAN", "program": "dft", "known_error": "On magnetic metals in our tests, it missed measured formation enthalpies by 0.08 eV per atom and volumes by 2% on average. Its competing phases and elements may have used any of our builds. Put on one zero, their energies agreed within 0.13 meV per atom in nine of ten, but about one magnetic run in fifty ended in another state."}, "notes": ["A learned potential took the relaxation's first steps, and DFT finished it. No distortion of lower symmetry was looked for, except any that an order of spins or orbitals brings, so the crystal may be unstable against one.", "The values with spin–orbit coupling rest on a further run, with no atom moved and the spins started along c. All the others leave it out.", "The hull is built from a list of measured and predicted phases of these elements, in the same method. Most of those were relaxed by a learned potential and then loosely by DFT, which in a few left the potential's cell as it was.", "In our tests the cohesive energies of 22 transition metals missed by 0.4 eV per atom on average, and a compound carries its elements' errors in proportion.", "The states at the Fermi level are averaged over about 0.1 eV.", "The formation energy is relative to bcc Nb, antiferromagnetic bcc Cr and fcc Ir.", "Our list of phases has no other structure of this formula, so none was compared.", "r²SCAN puts the magnetic metals Cr, Fe and Co too low in energy beside many of their compounds, so one that has been made can seem unstable, most of all where that element is among its competing phases. In our tests, the formation energies of CoSb, Co₂P, Zr₂Co, HfCo₂, FeGe, FeSi and Cr₃Si lay about 0.1 to 0.2 eV per atom above measured ones, but those of Pt's alloys with Cr or Fe (CrPt₃, FePt, FePt₃ and Fe₃Pt) lay about as far below.", "r²SCAN can give a metal moments that are too large, or that the real one lacks, and can choose the wrong order."], "caution": "Some of these results are doubtful; see the notes after them.", "structure": {"cell": {"a": 3.994, "c": 3.726}, "sites": [["Nb", "1a", 0, 0, 0], ["Cr", "1c", 0.5, 0.5, 0], ["Ir", "2e", 0, 0.5, 0.5]], "relaxed_in": "r²SCAN", "before_relaxation": {"source": "a calculated one from the Alexandria database", "space_group": "P4/mmm", "cell": {"a": 3.964, "c": 3.806}, "sites": [["Nb", "1a", 0, 0, 0], ["Cr", "1c", 0.5, 0.5, 0], ["Ir", "2e", 0, 0.5, 0.5]]}}, "values": {"formation_energy_eV_per_atom": -0.466, "energy_above_hull_meV_per_atom": 25, "cohesive_energy_eV_per_atom": 6.51, "band_gap_eV": 0.0, "states_at_fermi_level_per_eV_per_atom": 0.4, "unenhanced_sommerfeld_coefficient_mJ_per_K2_per_mol_of_atoms": 0.95, "density_g_per_cm3": 14.79, "volume_Å3_per_atom": 14.86, "magnetic_order": "antiferromagnetic", "kind_of_order_is_decided_in_this_method": true, "net_moment_μB_per_formula_unit": 0.0, "formation_energy_with_spin_orbit_eV_per_atom": -0.463, "band_gap_with_spin_orbit_eV": 0.0, "states_at_fermi_level_with_spin_orbit_per_eV_per_atom": 0.42, "dimensions_of_bonding": 3, "is_polar": false, "nearest_neighbours_Å": {"Cr–Ir": 2.73, "Nb–Ir": 2.73}, "neighbours": {"Nb": "8 Ir at 2.73 Å and 4 Cr at 2.82 Å [cuboctahedron]", "Cr": "8 Ir at 2.73 Å and 4 Nb at 2.82 Å [cuboctahedron]", "Ir": "4 Nb at 2.73 Å, 4 Cr at 2.73 Å and 4 Ir at 2.82 Å [cuboctahedron]"}, "shortest_distances_of_other_pairs_Å": {"Nb–Nb": 3.73, "Cr–Cr": 3.73}, "lowest_mixture_of_other_formulas": [{"formula": "NbIr3", "space_group": "P6_3/mmc", "share_of_atoms": 0.5, "formation_energy_eV_per_atom": -0.687, "structure_is_by_analogy": true}, {"formula": "NbIr", "space_group": "Cmcm", "share_of_atoms": 0.25, "formation_energy_eV_per_atom": -0.59}, {"formula": "Cr", "share_of_atoms": 0.25}], "energy_above_that_mixture_meV_per_atom": 25}, "notes_on_the_results": {"notes": ["The NbIr₃ in the mixture lies 9 meV per atom below a measured form, which is in space group Pm-3m (COD 1538111).", "In its magnetic order, a distortion strains the crystal by up to 0.4%, which is averaged out in the structure that is given."]}, "run_times": {"relaxation_and_ground_state": ["The learned potential PET-OMat, first guess at the structure, which DFT may not use (4 atoms): 9 s on 4 vCPUs (AMD EPYC).", "r²SCAN single point, 11 runs: from 6 s (4 atoms, 686 k-points, light settings) to 34 s (8 atoms, 384 k-points, spin-polarised, light settings) on 4 vCPUs (Intel Xeon), summing to 3.3 min.", "r²SCAN single point (8 atoms, 720 k-points, spin-polarised): 12 s on 16 vCPUs (Intel Xeon).", "r²SCAN relaxation (4 atoms, 640 k-points, spin-polarised, 5 steps): 18 s on 4 vCPUs (Intel Xeon).", "r²SCAN relaxation, 3 runs (spin-polarised): from 13 s (8 atoms, 320 k-points, 5 steps) to 22 s (4 atoms, 3,528 k-points, 4 steps) on 16 vCPUs, summing to 53 s.", "r²SCAN single point with band energies (8 atoms, 720 k-points, bands at 324 k-points, spin-polarised): 18 s on 16 vCPUs (Intel Xeon).", "r²SCAN single point with density of states (8 atoms, 160 k-points, 1,280-point k-mesh for the density of states, spin-polarised): 11 s on 16 vCPUs (Intel Xeon).", "r²SCAN+SOC single point with density of states (8 atoms, 160 k-points, 1,280-point k-mesh for the density of states): 63 s on 16 vCPUs (Intel Xeon).", "Together these used 57 vCPU-minutes."]}}